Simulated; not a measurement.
{"case": "O in place of As at the interface of Al₀.₂₅Ga₀.₇₅As on GaAs(001)", "method": "The results below are calculated by density functional theory, and not measured. Each follows the name of its functional. The learned potential PET-MAD relaxed 71 starting structures. From its lowest, undistorted sites and displacements of the best, r²SCAN in our DFT code (PAW, 500 eV, Gaussian smearing of 0.1 eV) relaxed 27 to 0.02 eV/Å on a shifted 3×3 k-mesh, and gave the listed sites' values on 7×7. The cell keeps the clean superlattice's size. HSE06, also in our DFT code, ran on the whole cell at r²SCAN's structures. Its value is its difference from r²SCAN on 2×2, added to r²SCAN's. Taking that on 2×2 with another shift instead moves the energies and shifts that are given by up to 0.01 eV. Band edges are the bulk crystal's in the same functional, placed in the cell by the potential at its atoms. For the lower density, only each region's lowest site, and any undistorted rival of a distorted one, were relaxed again by r²SCAN in a wider cell, with spin where they had it and values on 4×4. The meshes leave a change of under about 0.03 eV between the densities unresolved. A site has spin only where a moment is given. Nothing has spin–orbit coupling.", "check_against_measurements": "Eight partition energies, of B, P and As between Si or Ge and SiGe and of Be and Zn at junctions on GaAs and InP, were compared with values worked out from measured concentrations, after scaling to the measured alloy where that differed. r²SCAN had the preferred side right in all eight and missed them by 0.05 eV (root mean square), and HSE06 by 0.07 eV, against 0.12 eV for guessing no preference. Arsenic was tested only against Ge, and the values on Si are means over two ordered alloys, of which that with 25% Ge gave P no preference. No measurement tested the segregation energies to the interface itself, the shifts, the offsets, any interstitial, any other dopant or host, or any other sort of junction.", "numerical_checks": "In 13 cases at such junctions, r²SCAN single points in VASP came within 0.02 eV of our DFT code's for one segregation energy each and any shift, and a finer k-mesh moved those by up to 0.02 eV. A longer search found no lower site for that energy. In eight more, with Li, Na, Cu, Br, Tl, Pb, Sc and Cd, r²SCAN in VASP came within 0.03 eV.", "limits": "This is one ordered interface at 0 K, with one dopant atom in each cell. It has no steps, dislocations, vacancies, clusters or second phases, which can dominate a real sample, and nothing tests whether so much of the dopant would dissolve.", "interface": "Calculated figures here are r²SCAN's, unless another method is named. The cell is a coherent (001) superlattice of 28 Å of GaAs and 28 Å of Al₀.₂₅Ga₀.₇₅As, in the zinc-blende structure, at r²SCAN's lattice constant of GaAs (a = 5.667 Å). The Al₀.₂₅Ga₀.₇₅As has under 0.1% of strain. The Al₀.₂₅Ga₀.₇₅As is an ordered stand-in for the random alloy, in which every As has one Al and three Ga neighbours. Its cation planes are alternately half Al and pure Ga, and the boundary is taken at the plane of Ga before the first with Al. The atoms and the period were relaxed in r²SCAN from the ideal lattice's sites. No intermixed or stepped interface was tried, and there are no dislocations.", "definitions": "The segregation energy is that of the cell with O on the lowest site found at the interface, less that with it on the lowest found in one side's interior, both in place of As. It is negative where the dopant prefers the interface, which reaches from about 4.5 Å under the boundary to 3.5 Å over it. The boundary is the height at which GaAs, below, meets Al₀.₂₅Ga₀.₇₅As. The energies in sites count from that lowest site at the interface. Every cell is neutral and has one dopant, so in an interior too the dopants form a sheet. Its carriers can pass to the other side, 1 to 2 nm away, so that reference isn't a bulk crystal's at a set Fermi level. The shift is the rise that the dopant gives to the bands of Al₀.₂₅Ga₀.₇₅As against those of GaAs, from the electrostatic potential at each side's deep atoms, followed along its slope to the boundary. Only one of the cell's two interfaces is doped. An offset is the edge of Al₀.₂₅Ga₀.₇₅As less that of GaAs. It wasn't tried in place of Ga or Al or as an interstitial, where it may lie lower.", "dopant_density_in_1e14_per_cm2": 1.56, "segregation_energy_eV": {"from the interior of GaAs": {"r2SCAN": -0.53, "HSE06": -0.53}, "from the interior of Al₀.₂₅Ga₀.₇₅As": {"r2SCAN": -0.01, "HSE06": -0.01}}, "band_offset_shift_eV": {"r2SCAN": null, "HSE06": null}, "lowest_site_at_the_interface": {"relaxed_in": "r2SCAN", "place": "the first atomic layer of Al₀.₂₅Ga₀.₇₅As", "sort": "in place of As", "height_over_the_boundary_A": 1.2, "neighbours": "1 Al at 1.81 Å and 2 Ga at 2.07 Å", "replaces_atom": 81, "moved_off_that_site_A": 0.5}, "partition_energy_eV": {"inside Al₀.₂₅Ga₀.₇₅As less inside GaAs": {"r2SCAN": -0.52, "HSE06": -0.52}}, "band_offsets_eV": {"r2SCAN": {"clean": {"valence": -0.13, "conduction": 0.21}}, "HSE06": {"clean": {"valence": -0.13, "conduction": 0.19}}}, "at_a_lower_density_in_r2SCAN": {"dopant_density_in_1e14_per_cm2": 0.78, "segregation_energy_eV": {"from the interior of GaAs": -0.51, "from the interior of Al₀.₂₅Ga₀.₇₅As": -0.01}, "band_offset_shift_eV": null, "neighbours_at_the_interface": "1 Al at 1.83 Å and 2 Ga at 2.05 Å"}, "sites": [{"relaxed_in": "r2SCAN", "place": "the interior of GaAs", "sort": "in place of As", "height_over_the_boundary_A": -15.8, "neighbours": "3 Ga at 1.99 to 2.04 Å", "replaces_atom": 33, "counts_as_the_interface": false, "energy_eV": {"r2SCAN": 0.53, "HSE06": 0.53}}, {"relaxed_in": "r2SCAN", "place": "the interior of GaAs", "sort": "in place of As", "height_over_the_boundary_A": -15.4, "neighbours": "3 Ga at 1.99 to 2.04 Å", "replaces_atom": 33, "counts_as_the_interface": false, "energy_eV": {"r2SCAN": 0.53}}, {"relaxed_in": "r2SCAN", "place": "the eighth atomic layer of GaAs", "sort": "in place of As", "height_over_the_boundary_A": -10.1, "neighbours": "3 Ga at 1.99 to 2.04 Å", "replaces_atom": 49, "counts_as_the_interface": false, "energy_eV": {"r2SCAN": 0.53}}, {"relaxed_in": "r2SCAN", "place": "the fourth atomic layer of GaAs", "sort": "in place of As", "height_over_the_boundary_A": -4.4, "neighbours": "3 Ga at 2.00 to 2.04 Å", "replaces_atom": 65, "counts_as_the_interface": true, "energy_eV": {"r2SCAN": 0.54}, "band_offset_shift_eV": {"r2SCAN": null}}, {"relaxed_in": "r2SCAN", "place": "the second atomic layer of GaAs", "sort": "in place of As", "height_over_the_boundary_A": -1.2, "neighbours": "3 Ga at 2.00 to 2.04 Å", "replaces_atom": 73, "counts_as_the_interface": true, "energy_eV": {"r2SCAN": 0.54}, "band_offset_shift_eV": {"r2SCAN": null}}, {"relaxed_in": "r2SCAN", "place": "the first atomic layer of Al₀.₂₅Ga₀.₇₅As", "sort": "in place of As", "height_over_the_boundary_A": 1.2, "neighbours": "1 Al at 1.81 Å and 2 Ga at 2.07 Å", "replaces_atom": 81, "moved_off_that_site_A": 0.5, "counts_as_the_interface": true, "energy_eV": {"r2SCAN": 0.0, "HSE06": 0.0}, "band_offset_shift_eV": {"r2SCAN": null, "HSE06": null}}, {"relaxed_in": "r2SCAN", "place": "the first atomic layer of Al₀.₂₅Ga₀.₇₅As", "sort": "in place of As", "height_over_the_boundary_A": 1.7, "neighbours": "1 Al at 1.84 Å and 2 Ga at 2.02 to 2.13 Å", "replaces_atom": 81, "moved_off_that_site_A": 0.5, "counts_as_the_interface": true, "energy_eV": {"r2SCAN": 0.06, "HSE06": 0.06}, "band_offset_shift_eV": {"r2SCAN": null, "HSE06": null}}, {"relaxed_in": "r2SCAN", "place": "the interior of Al₀.₂₅Ga₀.₇₅As", "sort": "in place of As", "height_over_the_boundary_A": 12.5, "neighbours": "1 Al at 1.81 Å and 2 Ga at 2.07 Å", "replaces_atom": 113, "moved_off_that_site_A": 0.5, "counts_as_the_interface": false, "energy_eV": {"r2SCAN": 0.01, "HSE06": 0.01}}, {"relaxed_in": "r2SCAN", "place": "the interior of Al₀.₂₅Ga₀.₇₅As", "sort": "in place of As", "height_over_the_boundary_A": 13.1, "neighbours": "1 Al at 1.84 Å and 2 Ga at 2.01 to 2.14 Å", "replaces_atom": 113, "moved_off_that_site_A": 0.5, "counts_as_the_interface": false, "energy_eV": {"r2SCAN": 0.07}}], "change_in_an_electrons_potential_energy": {"about": "In r²SCAN, with the dopant on that lowest site: the median over the other atoms in slices of 4 Å, against the deep atoms of GaAs.", "height_over_the_boundary_A": [-26, -22, -18, -14, -10, -6, -1, 2, 6, 10, 14, 18, 22, 26, 28], "eV": [-0.01, -0.01, -0.01, 0.0, 0.01, 0.01, 0.01, -0.01, -0.07, -0.05, -0.04, -0.03, -0.03, -0.02, -0.02]}, "why_null": ["For r²SCAN's shift, HSE06's shift, the lower density's shift and a shift in sites: the doped cell has a partly filled band or bent bands, so that the shift depends on where it's read."], "structures": {"about": "Cartesian positions in Å, both relaxed in r²SCAN. The doped one has the lowest site at the interface, and began from PET-MAD's relaxed structure. Atoms count from 1.", "cell": [[8.0147, 0.0, 0.0], [0.0, 8.0147, 0.0], [0.0, 0.0, 56.6979]], "boundary_z": 27.62, "clean": ["As 4.007 2.005 0.701", "As -0.001 6.013 0.701", "As 4.007 6.010 0.701", "As -0.001 2.002 0.701", "Ga -0.001 0.000 2.118", "Ga 4.007 4.007 2.118", "Ga 4.007 0.000 2.116", "Ga 0.000 4.007 2.116", "As 2.004 0.000 3.534", "As 6.011 4.007 3.534", "As 6.010 0.000 3.534", "As 2.003 4.007 3.534", "Ga 2.004 2.003 4.951", "Ga 6.011 6.011 4.951", "Ga 2.004 6.011 4.951", "Ga 6.011 2.004 4.951", "As 4.008 2.003 6.367", "As 0.000 6.011 6.368", "As 4.007 6.010 6.368", "As 0.000 2.003 6.367", "Ga 0.000 0.000 7.784", "Ga 4.007 4.007 7.784", "Ga 4.007 0.000 7.784", "Ga 0.000 4.007 7.784", "As 2.004 0.000 9.201", "As 6.011 4.007 9.201", "As 6.011 0.000 9.201", "As 2.004 4.007 9.201", "Ga 2.004 2.003 10.618", "Ga 6.011 6.011 10.618", "Ga 2.003 6.011 10.618", "Ga 6.011 2.004 10.618", "As 4.007 2.004 12.035", "As 0.000 6.011 12.035", "As 4.007 6.011 12.035", "As 0.000 2.004 12.034", "Ga -0.001 0.000 13.451", "Ga 4.007 4.008 13.451", "Ga 4.007 0.000 13.452", "Ga -0.001 4.007 13.451", "As 2.003 0.001 14.868", "As 6.010 4.008 14.868", "As 6.010 0.001 14.868", "As 2.003 4.008 14.868", "Ga 2.003 2.004 16.284", "Ga 6.010 6.012 16.285", "Ga 2.003 6.012 16.285", "Ga 6.010 2.005 16.284", "As 4.006 2.004 17.701", "As -0.001 6.012 17.701", "As 4.006 6.012 17.701", "As -0.001 2.005 17.701", "Ga -0.001 0.001 19.118", "Ga 4.006 4.008 19.118", "Ga 4.006 0.001 19.119", "Ga -0.001 4.008 19.118", "As 2.002 0.001 20.535", "As 6.009 4.008 20.535", "As 6.009 0.001 20.535", "As 2.002 4.008 20.535", "Ga 2.002 2.004 21.952", "Ga 6.009 6.011 21.952", "Ga 2.002 6.012 21.952", "Ga 6.010 2.004 21.952", "As 4.006 2.004 23.368", "As -0.002 6.011 23.368", "As 4.005 6.012 23.368", "As -0.002 2.005 23.368", "Ga -0.001 0.001 24.784", "Ga 4.006 4.008 24.784", "Ga 4.006 0.000 24.786", "Ga -0.001 4.008 24.786", "As 2.001 0.000 26.201", "As 6.008 4.007 26.201", "As 6.011 0.000 26.201", "As 2.004 4.007 26.201", "Ga 2.003 2.003 27.618", "Ga 6.010 6.011 27.618", "Ga 2.003 6.011 27.618", "Ga 6.010 2.003 27.618", "As 4.007 2.003 29.037", "As 0.000 6.011 29.037", "As 4.007 6.011 29.037", "As -0.001 2.003 29.037", "Al 0.000 0.000 30.454", "Al 4.008 4.007 30.453", "Ga 4.007 0.000 30.456", "Ga -0.001 4.007 30.456", "As 2.001 -0.001 31.872", "As 6.009 4.006 31.872", "As 6.013 -0.001 31.872", "As 2.006 4.006 31.872", "Ga 2.004 2.003 33.291", "Ga 6.011 6.010 33.291", "Ga 2.004 6.010 33.291", "Ga 6.011 2.003 33.291", "As 4.008 2.004 34.710", "As 0.000 6.012 34.710", "As 4.008 6.009 34.710", "As 0.000 2.002 34.710", "Al 0.000 0.000 36.127", "Al 4.007 4.007 36.127", "Ga 4.007 0.000 36.127", "Ga 0.000 4.007 36.127", "As 2.003 0.000 37.544", "As 6.010 4.007 37.545", "As 6.013 0.000 37.544", "As 2.006 4.007 37.544", "Ga 2.004 2.004 38.964", "Ga 6.011 6.011 38.964", "Ga 2.004 6.011 38.964", "Ga 6.011 2.003 38.964", "As 4.008 2.005 40.383", "As 0.000 6.013 40.383", "As 4.008 6.010 40.383", "As 0.000 2.002 40.383", "Al 0.000 0.000 41.800", "Al 4.007 4.008 41.800", "Ga 4.007 0.000 41.800", "Ga -0.001 4.007 41.800", "As 2.002 0.001 43.217", "As 6.009 4.008 43.217", "As 6.012 0.001 43.217", "As 2.005 4.008 43.217", "Ga 2.003 2.004 44.636", "Ga 6.010 6.011 44.637", "Ga 2.003 6.012 44.636", "Ga 6.010 2.004 44.636", "As 4.006 2.006 46.056", "As -0.001 6.013 46.056", "As 4.006 6.010 46.055", "As -0.001 2.003 46.055", "Al -0.001 0.000 47.473", "Al 4.006 4.008 47.473", "Ga 4.006 0.001 47.472", "Ga -0.001 4.008 47.472", "As 2.001 0.001 48.890", "As 6.008 4.008 48.890", "As 6.011 0.001 48.890", "As 2.003 4.008 48.890", "Ga 2.002 2.005 50.309", "Ga 6.010 6.012 50.309", "Ga 2.002 6.012 50.309", "Ga 6.010 2.004 50.309", "As 4.006 2.007 51.728", "As -0.001 6.014 51.728", "As 4.006 6.010 51.728", "As -0.001 2.002 51.728", "Al -0.001 0.001 53.147", "Al 4.006 4.008 53.147", "Ga 4.006 0.001 53.144", "Ga -0.001 4.008 53.144", "As 2.003 0.000 54.563", "As 6.010 4.008 54.563", "As 6.010 0.001 54.563", "As 2.003 4.007 54.563", "Ga 2.003 2.004 55.982", "Ga 6.010 6.011 55.982", "Ga 2.003 6.011 55.982", "Ga 6.011 2.004 55.982"], "doped": ["As 4.009 2.004 0.705", "As 0.002 6.011 0.705", "As 4.009 6.008 0.705", "As 0.002 2.001 0.705", "Ga 0.002 0.001 2.127", "Ga 4.009 4.008 2.127", "Ga 4.009 0.000 2.125", "Ga 0.002 4.008 2.125", "As 2.006 0.007 3.547", "As 6.013 4.014 3.547", "As 6.012 0.007 3.547", "As 2.005 4.014 3.547", "Ga 2.006 2.013 4.969", "Ga 6.013 6.020 4.969", "Ga 2.006 6.020 4.969", "Ga 6.013 2.013 4.969", "As 4.009 2.019 6.390", "As 0.002 6.026 6.390", "As 4.009 6.026 6.390", "As 0.002 2.019 6.390", "Ga 0.002 0.017 7.811", "Ga 4.009 4.025 7.812", "Ga 4.009 0.017 7.812", "Ga 0.002 4.025 7.811", "As 2.005 0.023 9.233", "As 6.013 4.031 9.233", "As 6.013 0.023 9.233", "As 2.005 4.031 9.233", "Ga 2.005 2.029 10.654", "Ga 6.013 6.037 10.655", "Ga 2.005 6.037 10.655", "Ga 6.013 2.029 10.654", "As 4.009 2.035 12.074", "As 0.002 6.044 12.078", "As 4.009 6.043 12.075", "As 0.002 2.035 12.076", "Ga 0.002 0.035 13.500", "Ga 4.009 4.041 13.495", "Ga 4.009 0.035 13.497", "Ga 0.002 4.040 13.498", "As 2.007 0.042 14.920", "As 6.011 4.046 14.917", "As 6.011 0.042 14.920", "As 2.007 4.046 14.917", "Ga 2.009 2.048 16.343", "Ga 6.011 6.052 16.338", "Ga 2.006 6.052 16.338", "Ga 6.009 2.047 16.343", "As 4.009 2.056 17.773", "As 0.001 6.057 17.754", "As 4.009 6.057 17.761", "As 0.001 2.053 17.758", "Ga 0.001 0.048 19.172", "Ga 4.008 4.066 19.197", "Ga 4.008 0.044 19.185", "Ga 0.001 4.058 19.180", "As 1.998 0.049 20.598", "As 6.022 4.072 20.611", "As 6.019 0.049 20.598", "As 1.995 4.072 20.611", "Ga 2.003 2.055 22.011", "Ga 6.037 6.077 22.043", "Ga 1.979 6.077 22.043", "Ga 6.014 2.055 22.011", "As 4.008 2.055 23.419", "As 0.000 6.102 23.519", "As 4.008 6.074 23.422", "As 0.001 2.061 23.435", "Ga 0.000 0.135 24.951", "Ga 4.008 4.067 24.820", "Ga 4.008 0.055 24.841", "Ga 0.000 4.034 24.876", "As 2.063 0.126 26.329", "As 5.984 4.042 26.260", "As 5.953 0.127 26.329", "As 2.031 4.044 26.259", "Ga 2.225 2.127 27.810", "Ga 6.014 6.066 27.621", "Ga 2.002 6.067 27.622", "Ga 5.785 2.126 27.813", "O 4.006 2.435 28.828", "As 0.000 5.989 29.037", "As 4.008 5.933 29.012", "As 0.000 2.013 29.013", "Al 0.001 -0.004 30.393", "Al 4.007 3.711 30.116", "Ga 4.009 -0.214 30.531", "Ga 0.000 3.964 30.455", "As 1.983 -0.043 31.841", "As 5.927 3.903 31.725", "As 6.034 -0.043 31.842", "As 2.089 3.903 31.725", "Ga 2.016 1.974 33.239", "Ga 5.975 5.895 33.187", "Ga 2.042 5.896 33.186", "Ga 6.001 1.974 33.239", "As 4.008 1.952 34.667", "As 0.001 5.911 34.591", "As 4.008 5.945 34.647", "As 0.001 1.949 34.643", "Al 0.002 -0.087 36.024", "Al 4.009 3.953 36.080", "Ga 4.009 -0.063 36.069", "Ga 0.002 3.948 36.070", "As 1.992 -0.065 37.472", "As 6.014 3.951 37.493", "As 6.025 -0.065 37.472", "As 2.004 3.951 37.493", "Ga 2.001 1.941 38.903", "Ga 6.016 5.958 38.910", "Ga 2.003 5.958 38.911", "Ga 6.017 1.940 38.903", "As 4.009 1.948 40.324", "As 0.002 5.964 40.336", "As 4.009 5.961 40.330", "As 0.002 1.949 40.331", "Al 0.002 -0.048 41.757", "Al 4.009 3.955 41.746", "Ga 4.009 -0.049 41.754", "Ga 0.002 3.957 41.753", "As 2.005 -0.043 43.176", "As 6.010 3.963 43.172", "As 6.014 -0.043 43.176", "As 2.009 3.963 43.171", "Ga 2.006 1.963 44.599", "Ga 6.012 5.968 44.597", "Ga 2.007 5.968 44.597", "Ga 6.012 1.963 44.599", "As 4.009 1.971 46.023", "As 0.002 5.977 46.020", "As 4.009 5.973 46.022", "As 0.002 1.967 46.022", "Al 0.002 -0.034 47.442", "Al 4.010 3.974 47.445", "Ga 4.009 -0.033 47.444", "Ga 0.002 3.974 47.444", "As 2.004 -0.027 48.865", "As 6.012 3.981 48.866", "As 6.015 -0.027 48.865", "As 2.007 3.981 48.866", "Ga 2.005 1.979 50.289", "Ga 6.013 5.987 50.290", "Ga 2.006 5.986 50.290", "Ga 6.013 1.979 50.289", "As 4.009 1.987 51.713", "As 0.002 5.995 51.713", "As 4.009 5.991 51.713", "As 0.002 1.983 51.713", "Al 0.002 -0.017 53.137", "Al 4.009 3.991 53.136", "Ga 4.009 -0.016 53.134", "Ga 0.002 3.991 53.134", "As 2.005 -0.010 54.557", "As 6.013 3.998 54.557", "As 6.013 -0.010 54.557", "As 2.006 3.998 54.557", "Ga 2.006 1.996 55.982", "Ga 6.013 6.003 55.982", "Ga 2.006 6.003 55.982", "Ga 6.013 1.996 55.982"]}, "run_times": ["r²SCAN relaxation in our DFT code, 28 runs (160 atoms): 256 to 876 s each on 16 vCPUs (AMD EPYC).", "search of the dopant's sites with the learned potential PET-MAD (160 atoms): 144 s on 16 vCPUs (Intel Xeon).", "r²SCAN single point in our DFT code, 19 runs (160 atoms): 256 to 634 s each on 32 vCPUs (AMD EPYC).", "HSE06 single point in our DFT code, 10 runs (160 atoms): 155 to 384 s each on 32 vCPUs (AMD EPYC).", "r²SCAN single point in our DFT code, 10 runs (160 atoms): 89 to 108 s each on 16 vCPUs (AMD EPYC).", "r²SCAN relaxation in our DFT code, 5 runs (320 atoms): 217 to 514 s each on 32 vCPUs (AMD EPYC).", "r²SCAN single point in our DFT code, 5 runs (320 atoms): 337 to 1,011 s each on 60 vCPUs (AMD EPYC, Intel Xeon).", "r²SCAN band edges of a bulk crystal in our DFT code, 4 runs (2 to 8 atoms): 2 to 15 s each on 16 vCPUs (AMD EPYC).", "HSE06 band edges of a bulk crystal in our DFT code, 2 runs (2 to 8 atoms): 8 to 34 s each on 16 vCPUs (AMD EPYC)."]}